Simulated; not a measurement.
{"material": "Cmcm YGe(010) on Pm-3m PdCu₃(111)", "family": "joints between two conductors", "design": {"substrate": "PdCu3", "film": "YGe", "fit": 1}, "method": "One abrupt interface between two stoichiometric slabs in vacuum, at 0 K, with the film strained to the substrate. Indices are on the axes of each space group's standard setting. Each crystal was relaxed beforehand in r²SCAN+rVV10 in VASP. The learned potential PET-MAD ranked its faces and endings, and with D3 chose the arrangement, and but for magnetic metals and some other magnets set the film's thinning and inner displacements and each slab's far face, which DFT holds as they are. r²SCAN+rVV10 in our DFT code (PAW, 480 eV, dipole correction) relaxed up to 6 Å on each side of the interface, and the same atoms of each slab alone, for up to three pairs of endings. The values are those of the pair with the highest work of separation less the cost of its two cuts, which is the potential's less what the bare slabs gain in DFT.", "check_against_measurements": {"summary": "The works were compared with published values for 30 pairs. The 6 pairs of solid elements, whose values rest on estimated surface energies, were 0.27 J/m² off (root mean square), but the 24 of a metal on a carbide, nitride or boride, mostly measured as liquid drops and then raised by 28% (the median by which the solid metals' calculated surface energies exceed their liquids' measured surface tensions), were 1.3 J/m² too high on average, and their differences hardly beat predicting none (1.15 against 1.26 J/m²). The work functions of 41 faces, nearly all of elements, were 0.31 eV off, and 0.11 eV too low on average. Works between other compounds, and the distance, are unchecked. About a fifth of the library was added after this comparison: most of its magnets, ordered alloys and semimetals, every crystal of over 24 atoms, and those with Pr, Nd or a noble gas.", "properties": {"work of separation": {"bar": "missed, with an error in a change of 1.18 J/m², against a bar of 0.45 and 1.44 for predicting no change", "least_change_taken_as_resolved": "1.45 J/m²"}, "contact potential": {"bar": "missed, with an error in a change of 0.41 eV, against a bar of 0.30 and 0.82 for predicting no change", "least_change_taken_as_resolved": "0.45 eV"}}}, "warnings": ["Nothing tests how far the two crystals would react in time, or whether this interface could be grown. Other faces, endings or oxygen contents can give very different values."], "substrate": {"formula": "PdCu3", "space_group": "Pm-3m", "lattice_lengths_A": [3.665, 3.665, 3.665], "face": "(111)", "cells_in_the_ending": 1, "outer_planes_before_relaxing": "PdCu₃, PdCu₃ at 2.1 Å", "on_the_relaxed_bare_face": "each element's outermost atom lies at a depth of 0.0 Å for Pd and 0.1 Å for Cu", "bare_work_function_eV": 4.91}, "film": {"formula": "YGe", "space_group": "Cmcm", "lattice_lengths_A": [4.276, 10.685, 3.942], "face": "(010)", "cells_in_the_ending": 1, "outer_planes_before_relaxing": "Ge, Y at 0.6 Å, Y at 3.0 Å", "on_the_relaxed_bare_face": "each element's outermost atom lies at a depth of 0.0 Å for Ge and 0.3 Å for Y", "note": "The lattice lengths are the unstrained crystal's, and the bare levels the strained film's.", "bare_work_function_eV": 4.39}, "fit": "4 cells of YGe(010) on 3 of PdCu₃(111), with [102] along [1-21], in 69.8 Å² and 120 atoms; the film is strained by +5.0% and −1.4% in the plane and −0.4% along its normal", "values": {"work_of_separation_J_per_m2": 2.83, "shortest_distance_across_A": 2.41, "contact_potential_eV": -0.52}, "standard_errors": {}, "definitions": {"work_of_separation_J_per_m2": "The energy to part the interface into two relaxed slabs, with the film still strained.", "shortest_distance_across_A": "The shortest distance between an atom of the substrate and one of the film.", "contact_potential_eV": "The film's work function less the substrate's, on the bare faces that join."}, "search": ["the learned potential PET-MAD, with D3's dispersion, relaxed 32 placings of 2 pairs of endings, and has a work of separation of 2.97 J/m² for this one", "PdCu₃ ends, before relaxing and in one cell of its face, in PdCu₃, PdCu₃ at 2.1 Å", "YGe ends, before relaxing and in one cell of its face, in Ge, Y at 0.6 Å, Y at 3.0 Å"], "other_endings": ["in the same DFT with YGe ending in Y, Ge at 0.6 Å, Ge at 2.4 Å, Y at 3.0 Å, which ranks 0.32 J/m² behind: contact potential −2.30 eV and work of separation 2.56 J/m², with a bare work function of 2.61 eV for YGe and Ge–Pd nearest across (its joined cell's furthest atom, of Pd, moved 0.40 Å)"], "bonding": "shortest distance across 2.41 Å (Ge–Cu, the film's atom first); contacts within 1.17 times their covalent radii and 0.7 Å of both atoms' shortest: Ge–Cu 11.5 per nm² at 2.41–2.88 Å, Ge–Pd 4.3 per nm² at 2.46–2.75 Å, Y–Pd 4.3 per nm² at 2.75–3.06 Å, Y–Cu 12.9 per nm² at 2.83–3.11 Å", "structure": {"cell_A": [[0.0, 8.978, 0.0], [-7.775, -4.489, 0.0], [0.0, 0.0, 40.32]], "symbols": "Pd Cu Cu Cu Pd Cu Cu Cu Pd Cu Cu Cu Pd Cu Cu Cu Pd Cu Cu Cu Pd Cu Cu Cu Pd Cu Cu Cu Pd Cu Cu Cu Pd Cu Cu Cu Pd Cu Cu Cu Pd Cu Cu Cu Pd Cu Cu Cu Pd Cu Cu Cu Pd Cu Cu Cu Pd Cu Cu Cu Pd Cu Cu Cu Pd Cu Cu Cu Pd Cu Cu Cu Ge Y Y Ge Ge Y Y Ge Ge Y Y Ge Ge Y Y Ge Ge Y Y Ge Ge Y Y Ge Ge Y Y Ge Ge Y Y Ge Ge Y Y Ge Ge Y Y Ge Ge Y Y Ge Ge Y Y Ge", "substrate_atoms": 72, "positions_from_the_learned_potential_A": [[-2.59, 1.5, 6.91], [-6.51, 3.76, 6.97], [-5.18, 1.47, 6.97], [-3.86, 3.76, 6.97], [-5.18, 3.0, 9.03], [-1.31, 0.76, 9.03], [-2.59, 2.99, 9.03], [-3.88, 0.76, 9.03], [-5.18, 0.0, 11.12], [-3.89, 2.25, 11.13], [-2.59, -0.0, 11.13], [-6.48, 2.25, 11.13], [-2.6, 1.5, 13.21], [-6.48, 3.75, 13.2], [-5.19, 1.49, 13.22], [-3.9, 3.75, 13.2], [-5.18, 3.01, 15.3], [-1.3, 0.75, 15.28], [-2.62, 3.03, 15.28], [-3.9, 0.76, 15.31], [-5.09, -0.06, 17.5], [-3.96, 2.3, 17.42], [-5.25, 4.57, 17.36], [-6.46, 2.27, 17.43], [-5.18, -2.99, 6.91], [-1.32, 3.76, 6.97], [-0.0, 1.47, 6.97], [-6.46, -0.73, 6.97], [-0.0, 3.0, 9.03], [-3.9, 5.25, 9.03], [-5.18, -1.5, 9.03], [-6.47, -3.73, 9.03], [-7.77, -4.49, 11.12], [-6.48, -2.24, 11.13], [-5.18, 4.49, 11.13], [-1.3, 2.25, 11.13], [-5.18, -2.99, 13.22], [-1.29, 3.74, 13.21], [-0.01, 1.51, 13.2], [-6.48, -0.74, 13.24], [-0.01, 2.98, 15.33], [-3.89, 5.24, 15.32], [-5.18, -1.49, 15.31], [-6.52, -3.74, 15.28], [-0.05, 0.04, 17.43], [-6.45, -2.25, 17.39], [-7.71, -0.06, 17.47], [-1.44, 2.24, 17.36], [-7.78, 1.5, 6.91], [-3.91, -0.73, 6.97], [-2.59, 5.96, 6.97], [-1.27, -0.73, 6.97], [-2.59, -1.49, 9.03], [-6.49, 0.76, 9.03], [-0.0, 7.47, 9.03], [-1.29, 5.25, 9.03], [-2.59, 4.49, 11.12], [-1.3, 6.74, 11.13], [-0.0, 4.49, 11.13], [-3.89, -2.24, 11.13], [-7.76, 1.5, 13.23], [-3.88, -0.75, 13.23], [-2.59, 5.99, 13.22], [-1.3, 8.23, 13.21], [-2.57, 7.48, 15.35], [-6.47, 0.75, 15.39], [-7.77, 3.01, 15.29], [-1.29, 5.22, 15.29], [-2.58, 4.49, 17.44], [-1.15, 6.64, 17.4], [-2.58, 0.03, 17.4], [-3.82, 6.68, 17.44], [-0.22, 1.92, 33.41], [-7.02, 3.61, 33.14], [-0.21, 1.93, 30.58], [-7.02, 3.61, 29.99], [-6.05, 5.3, 28.22], [-1.19, 0.25, 27.65], [-6.05, 5.3, 25.27], [-5.07, 2.49, 24.7], [-0.21, 1.93, 22.91], [-7.02, 3.61, 22.35], [-4.08, 4.16, 19.88], [-7.0, 3.58, 19.53], [-2.16, 7.54, 33.41], [-1.19, 4.73, 33.14], [-2.16, 7.54, 30.58], [-1.18, 4.74, 29.99], [-0.22, 6.42, 28.22], [-3.13, 5.86, 27.65], [-0.21, 6.42, 25.27], [-7.02, -0.87, 24.7], [-2.16, 7.54, 22.91], [-1.19, 4.73, 22.35], [-6.08, 0.83, 19.91], [-1.19, 4.76, 19.53], [-6.05, 0.8, 33.41], [-5.08, -2.0, 33.14], [-6.05, 0.8, 30.58], [-5.07, -2.0, 29.99], [-4.1, -0.31, 28.22], [-7.02, -0.87, 27.65], [-4.1, -0.31, 25.27], [-3.13, 5.86, 24.7], [-6.04, 0.81, 22.93], [-5.07, -2.0, 22.33], [-2.18, 7.55, 19.85], [-5.1, -1.98, 19.47], [-4.11, 4.17, 33.41], [-3.13, 1.36, 33.14], [-4.1, 4.17, 30.58], [-3.13, 1.37, 29.99], [-2.16, 3.06, 28.22], [-5.08, 2.49, 27.65], [-2.16, 3.05, 25.27], [-1.19, 0.25, 24.7], [-4.1, 4.17, 22.92], [-3.12, 1.37, 22.32], [-0.19, 1.92, 19.86], [-3.11, 1.35, 19.46]], "relaxed_positions_A": [[-2.59, 1.5, 6.91], [-6.51, 3.76, 6.97], [-5.18, 1.47, 6.97], [-3.86, 3.76, 6.97], [-5.18, 3.0, 9.03], [-1.31, 0.76, 9.03], [-2.59, 2.99, 9.03], [-3.88, 0.76, 9.03], [-5.18, 0.0, 11.12], [-3.89, 2.25, 11.13], [-2.59, 0.0, 11.13], [-6.48, 2.25, 11.13], [-2.61, 1.5, 13.23], [-6.49, 3.75, 13.22], [-5.19, 1.5, 13.23], [-3.9, 3.75, 13.21], [-5.2, 3.01, 15.32], [-1.31, 0.76, 15.31], [-2.63, 3.03, 15.3], [-3.92, 0.75, 15.33], [-5.13, -0.03, 17.55], [-3.98, 2.31, 17.43], [-5.27, 4.57, 17.37], [-6.5, 2.29, 17.46], [-5.18, -2.99, 6.91], [-1.32, 3.76, 6.97], [-0.0, 1.47, 6.97], [-6.46, -0.73, 6.97], [-0.0, 3.0, 9.03], [-3.9, 5.25, 9.03], [-5.18, -1.5, 9.03], [-6.47, -3.73, 9.03], [-7.77, -4.49, 11.12], [-6.48, -2.24, 11.13], [-5.18, 4.49, 11.13], [-1.3, 2.25, 11.13], [-5.19, -2.99, 13.23], [-1.3, 3.74, 13.22], [-0.01, 1.51, 13.21], [-6.48, -0.74, 13.25], [-0.02, 2.99, 15.36], [-3.9, 5.25, 15.34], [-5.18, -1.48, 15.32], [-6.53, -3.73, 15.3], [-0.08, 0.06, 17.48], [-6.46, -2.23, 17.41], [-7.75, -0.04, 17.5], [-1.45, 2.25, 17.38], [-7.78, 1.5, 6.91], [-3.91, -0.73, 6.97], [-2.59, 5.96, 6.97], [-1.27, -0.73, 6.97], [-2.59, -1.49, 9.03], [-6.49, 0.76, 9.03], [-0.0, 7.47, 9.03], [-1.29, 5.25, 9.03], [-2.59, 4.49, 11.12], [-1.3, 6.74, 11.13], [-0.0, 4.49, 11.13], [-3.89, -2.24, 11.13], [-7.77, 1.5, 13.23], [-3.88, -0.75, 13.24], [-2.6, 5.99, 13.23], [-1.31, 8.23, 13.22], [-2.59, 7.49, 15.36], [-6.49, 0.75, 15.41], [-7.78, 3.01, 15.31], [-1.3, 5.23, 15.3], [-2.61, 4.5, 17.48], [-1.2, 6.66, 17.4], [-2.61, 0.04, 17.42], [-3.86, 6.71, 17.47], [-0.23, 1.93, 33.45], [-7.03, 3.61, 33.18], [-0.22, 1.93, 30.62], [-7.02, 3.62, 30.03], [-6.05, 5.3, 28.26], [-1.2, 0.25, 27.69], [-6.05, 5.3, 25.31], [-5.08, 2.5, 24.74], [-0.22, 1.94, 22.95], [-7.03, 3.62, 22.38], [-4.1, 4.17, 19.91], [-7.01, 3.59, 19.58], [-2.17, 7.54, 33.45], [-1.2, 4.73, 33.18], [-2.17, 7.54, 30.62], [-1.19, 4.74, 30.03], [-0.22, 6.43, 28.26], [-3.14, 5.86, 27.69], [-0.22, 6.42, 25.31], [-7.02, -0.87, 24.74], [-2.17, 7.55, 22.96], [-1.2, 4.75, 22.38], [-6.09, 0.83, 19.98], [-1.21, 4.77, 19.57], [-6.06, 0.81, 33.45], [-5.08, -2.0, 33.18], [-6.05, 0.81, 30.62], [-5.08, -1.99, 30.03], [-4.11, -0.31, 28.26], [-7.03, -0.87, 27.69], [-4.11, -0.31, 25.31], [-3.14, 5.86, 24.74], [-6.05, 0.81, 22.98], [-5.08, -2.0, 22.36], [-2.19, 7.56, 19.91], [-5.1, -1.95, 19.52], [-4.11, 4.17, 33.45], [-3.14, 1.37, 33.18], [-4.11, 4.18, 30.62], [-3.14, 1.37, 30.03], [-2.17, 3.06, 28.26], [-5.08, 2.5, 27.69], [-2.17, 3.06, 25.31], [-1.19, 0.25, 24.74], [-4.11, 4.18, 22.95], [-3.13, 1.37, 22.34], [-0.21, 1.93, 19.9], [-3.14, 1.34, 19.47]], "largest_force_eV_per_A": 0.02}, "run_times": ["structure search with the learned potential PET-MAD and D3 (120 atoms): 115 s on 16 vCPUs (Intel Xeon).", "r²SCAN+rVV10 relaxation of a slab in our DFT code, 4 runs (48 to 120 atoms): 23 to 245 s each on 16 vCPUs (AMD EPYC, Intel Xeon).", "r²SCAN+rVV10 single point of a slab in our DFT code, 4 runs (48 to 120 atoms): 79 to 485 s each on 16 vCPUs (Intel Xeon).", "r²SCAN+rVV10 relaxation of a slab in our DFT code (48 atoms): 136 s on 16 vCPUs (Intel Xeon).", "r²SCAN+rVV10 single point of a slab in our DFT code (48 atoms): 182 s on 16 vCPUs (Intel Xeon)."]}